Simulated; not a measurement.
{"formula": "Y8Ag2In", "space_group": "C2/m", "property": "relaxed structure and formation energy", "method": {"name": "r²SCAN", "program": "dft", "known_error": "On alloys and other crystals with few anions or none in our tests, it missed measured formation enthalpies by 0.05 eV per atom and volumes by 1.5% on average. Its competing phases and elements may have used any of our builds. Put on one zero, their energies agreed within 0.13 meV per atom in nine of ten, but about one magnetic run in fifty ended in another state."}, "notes": ["A learned potential took the relaxation's first steps, and DFT finished it. No distortion of lower symmetry was looked for, except any that an order of spins or orbitals brings, so the crystal may be unstable against one.", "The hull is built from a list of measured and predicted phases of these elements, in the same method. Most of those were relaxed by a learned potential and then loosely by DFT, which in a few left the potential's cell as it was.", "In our tests the cohesive energies of 22 transition metals missed by 0.4 eV per atom on average, and a compound carries its elements' errors in proportion.", "The states at the Fermi level are averaged over about 0.1 eV.", "A label such as Y1 counts that element's sites, in the structure's order.", "The formation energy is relative to hcp Y (ferromagnetic in r²SCAN, unlike the real metal; the moments lower that metal by about 40 meV per Y atom), fcc Ag and tetragonal In.", "Our list of phases has no other structure of this formula, so none was compared."], "caution": "Some of these results are doubtful; see the notes after them.", "structure": {"cell": {"a": 17.966, "b": 5.251, "c": 7.116, "beta": 108.63}, "sites": [["Y", "4i", 0.0939, 0, 0.4662], ["Y", "4i", 0.1734, 0, 0.9788], ["Y", "4i", 0.3058, 0, 0.687], ["Y", "4i", 0.469, 0, 0.2257], ["Ag", "4i", 0.3179, 0, 0.2936], ["In", "2a", 0, 0, 0]], "relaxed_in": "r²SCAN", "before_relaxation": {"source": "a calculated one from the Alexandria database", "space_group": "C2/m", "cell": {"a": 16.394, "b": 5.214, "c": 8.277, "beta": 117.6}, "sites": [["Y", "4i", 0.1033, 0, 0.4618], ["Y", "4i", 0.1859, 0, 0.9671], ["Y", "4i", 0.3506, 0, 0.791], ["Y", "4i", 0.4377, 0, 0.2714], ["Ag", "4i", 0.2861, 0, 0.3798], ["In", "2a", 0, 0, 0]]}}, "values": {"formation_energy_eV_per_atom": -0.223, "energy_above_hull_meV_per_atom": 33, "cohesive_energy_eV_per_atom": 3.96, "band_gap_eV": 0.0, "states_at_fermi_level_per_eV_per_atom": 0.55, "unenhanced_sommerfeld_coefficient_mJ_per_K2_per_mol_of_atoms": 1.3, "density_g_per_cm3": 5.44, "volume_Å3_per_atom": 28.91, "magnetic_order": "ferromagnetic", "kind_of_order_is_decided_in_this_method": false, "net_moment_μB_per_formula_unit": 0.96, "dimensions_of_bonding": 3, "is_polar": false, "nearest_neighbours_Å": {"Y–Ag": 2.84, "Y–In": 3.17}, "neighbours": {"Y1": "1 In at 3.21 Å, 2 Ag at 3.25 Å and 9 Y at 3.47 to 3.82 Å", "Y2": "3 Ag (1 at 2.84 and 2 at 3.30 Å), 1 In at 3.17 Å and 6 Y at 3.47 to 3.63 Å", "Y3": "3 Ag (1 at 2.88 and 2 at 3.47 Å) and 6 Y (2 at 3.48, 2 at 3.55 and 2 at 3.62 Å)", "Y4": "1 Ag at 2.91 Å, 2 In at 3.22 Å and 9 Y at 3.52 to 3.89 Å", "Ag": "9 Y (3 at 2.84 to 2.91 and 6 at 3.25 to 3.47 Å)", "In": "8 Y (2 at 3.17, 2 at 3.21 and 4 at 3.22 Å) [cube]"}, "lowest_mixture_of_other_formulas": [{"formula": "Y2Ag", "space_group": "Pnma", "share_of_atoms": 0.455, "formation_energy_eV_per_atom": -0.221, "structure_is_by_analogy": true}, {"formula": "Y8AgIn3", "space_group": "P6_3mc", "share_of_atoms": 0.364, "formation_energy_eV_per_atom": -0.426, "structure_is_by_analogy": true}, {"formula": "Y", "share_of_atoms": 0.182}], "energy_above_that_mixture_meV_per_atom": 33}, "notes_on_the_results": {"notes": ["The crystal's relaxation moved far from the starting structure.", "The magnetic order is undecided, since the lowest states are too close to rank with confidence. DFT often gives a metal weak moments that the real one lacks, so this one's may not be real."]}, "run_times": {"relaxation_and_ground_state": ["The learned potential PET-MAD, first guess at the structure, which DFT may not use (11 atoms): 10 s on 4 vCPUs (Intel Xeon).", "r²SCAN single point, 2 runs (11 atoms): 11 s (144 k-points, light settings) and 20 s (36 k-points, spin-polarised) on 4 vCPUs (AMD EPYC).", "r²SCAN single point, 25 runs (spin-polarised): from 18 s (11 atoms, 144 k-points, light settings) to 2.2 min (22 atoms, 96 k-points, light settings) on 16 vCPUs (AMD EPYC), summing to 23 min.", "r²SCAN relaxation, 2 runs (11 atoms, spin-polarised): 31 s (144 k-points, 3 steps) and 2.3 min (120 k-points, 12 steps) on 16 vCPUs (AMD EPYC).", "r²SCAN single point with band energies (11 atoms, 360 k-points, bands at 216 k-points, spin-polarised): 70 s on 16 vCPUs (AMD EPYC).", "Together these used 7.2 vCPU-hours."]}}